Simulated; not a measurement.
{"formula": "Mg2Zn2Ga7", "space_group": "C2/m", "property": "orbital make-up of the electronic states", "method": {"name": "r²SCAN, with Löwdin's projections of the states", "program": "our DFT code", "known_error": "In our tests on 61 crystals, our DFT code and VASP agreed within 0.05 eV on a centre and 1 point on a share nine times in ten, but another choice of orbitals often changes a share by 10 to 60% of itself, and typically moves a centre by 0.1 eV, or by 0.3 for an early metal's d and 0.7 for a metal's p."}, "notes": ["Our DFT code projects the states on free atoms' orbitals, made orthogonal by Löwdin's method, and our own script averages over energy, so counts and shares are approximate.", "A shell's centre is the mean energy of the middle 80% of its filled states, over all its element's atoms, and its marks are the means around their 10% and 90% points. Its count includes its share of the bonds, so a formally empty shell has one too.", "In our tests against measurement (in arXiv:1505.05245 and arXiv:2007.11150), r²SCAN put the d states of Zn and Cd 1.6 to 3.2 eV too high.", "Energies are from the Fermi level, and states are counted down to −17 eV. A shell may have gaps between its marks, so its centre is a mean and needn't be a level. Weight in a distant band can pull a mark far out, and the centre too.", "Densities of states are of both spins, and are converged to about 5%, except beside narrow peaks and in dips. Those at the Fermi level are averaged over about 0.1 eV, so beside a steep edge they take in its tail.", "The rest of the states lies in shells that aren't named, such as most elements' outer s, or in no orbital, as between the atoms. Most metals' empty p shells aren't projected on, so their neighbours' counts and shares take in part of that weight."], "structure": {"cell": {"a": 8.151, "b": 6.477, "c": 8.414, "beta": 115.98}, "sites": [["Mg", "4i", 0.1507, 0, 0.8666], ["Zn", "4g", 0, 0.2997, 0], ["Ga", "2c", 0, 0, 0.5], ["Ga", "4i", 0.4324, 0, 0.2361], ["Ga", "8j", 0.2102, 0.2122, 0.3354]], "relaxed_in": "r²SCAN", "starting_structure": "a calculated one from the Alexandria database"}, "values": {"filled_shells": {"Zn 3d": {"electrons_per_atom": 10.0, "centre_eV": -7.87, "lower_mark_eV": -8.2, "upper_mark_eV": -7.5}, "Ga 4s": {"electrons_per_atom": 1.2, "centre_eV": -5.98, "lower_mark_eV": -9.9, "upper_mark_eV": -1.5}, "Ga 4p": {"electrons_per_atom": 2.3, "centre_eV": -3.76, "lower_mark_eV": -8.6, "upper_mark_eV": -0.7}}, "states_at_the_fermi_level_per_eV_per_atom": 0.3, "mean_states_per_eV_per_atom_in_ranges_from_the_fermi_level": {"−1.5 to 0 eV": 0.36, "−0.3 to 0 eV": 0.33, "0 to 0.3 eV": 0.28, "0 to 1.5 eV": 0.33}, "shares_at_the_fermi_level_percent": {"Ga 4p": 61, "Ga 4s": 17, "Zn 3d": 1, "the rest": 21}, "states_at_the_fermi_level_per_eV_per_atom_of_its_element": {"Zn 3d": 0.009, "Ga 4s": 0.079, "Ga 4p": 0.29}}, "ground_state": {"method": "r²SCAN", "program": "our DFT code", "energy_above_hull_meV_per_atom": 115, "magnetic_order": "none"}, "notes_on_the_results": {"notes": ["Within 1.5 eV of the Fermi level the density of states, per eV and atom and averaged over about 0.1 eV, is highest (0.41) at −1.20 eV. Within 1.5 eV of the Fermi level it is lowest (0.28) at +0.10 eV."]}, "run_times": {"this_property": ["Our DFT code, r²SCAN single point with density of states (11 atoms, 8×8×8 k-mesh, 14×14×14 k-mesh for the density of states): 42 s on 16 vCPUs (AMD EPYC)."]}}